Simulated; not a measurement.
{"material": "amorphous Zn₆₇In₁₇W₁₆ oxide", "family": "amorphous oxide semiconductors", "design": {"base": "Zn", "second": "W", "second_percent": 16, "third": "In", "third_percent": 17, "fourth": null, "fourth_percent": 0}, "nominal_atomic_percent": {"In": 7.07, "O": 58.42, "W": 6.65, "Zn": 27.86}, "method": "One cell of this glass, which learned potentials quenched from the melt and DFT then relaxed. One cell's values scatter about the glass's. Springs kept the hot anions from pairing. So fast a quench leaves more disorder than a real glass has, and the composition may really crystallise or unmix. VASP then calculated the cells in r²SCAN+rVV10 at one k-point, without spin. A cell counts as relaxed if no force is over 0.15 eV/Å. A learned potential proposes how the ions follow a strain or a field, and directions in which it slides are pinned. That can leave one cell's modulus a fifth too high. The moduli are Voigt's averages, an upper bound. Neighbours are counted within 1.32 times the cation's usual distance to its three nearest anions, and their means are over the cations. The mean bond length averages each kind of bond's median. The formation energy is from the elements' crystals and molecules, whose runs had their own cutoff and k-meshes, with no correction. The electrons' responses are plain r²SCAN's. ε∞ is from our DFT code, by perturbation theory on a 3×3×3 mesh, with the cells as VASP had relaxed them. The ions' part of κ is VASP's, with Born charges from a finite field at one k-point. The spectrum is VASP's, of independent electrons on a 3×3×3 mesh, with the empty bands raised by HSE06's shift. Tauc's line is fitted where α is 30,000 to 200,000 per cm, and no gap is given where it ends well below the cells' lowest transitions. The index is at 633 nm, from our DFT code's ε∞, with that spectrum's dispersion.", "check_against_measurements": {"summary": "Against measurements on dense films and bulk glasses of oxides and oxynitrides, this method's mean error, and its root-mean-square error in a change, were: density 1% low and 5% (45 cases); Young's modulus 18% low and 21% (29 cases); index 1% high and 3% (34 cases); dielectric constant κ 3% low and 37% (76 cases); Tauc gap 13% low and 23% (31 cases, and 1 with no value). Over amorphous materials of all sorts, they were 1% high and 2% for 50 bond lengths, and 1% high and 13% for 53 coordination numbers. No formation energy or thermal conductivity was compared. Those cases had ε∞ from VASP's finite field at one k-point, so the index and κ with our DFT code's ε∞ haven't been compared with measurements.", "properties": {"density": {"bar": "met", "least_change_taken_as_resolved": "12%"}, "Young's modulus": {"bar": "missed, with an error in a change of 21% (23% among films), against a bar of 11% and 64% for predicting no change", "least_change_taken_as_resolved": "26%"}, "refractive index": {"bar": "missed, with an error in a change of 4.1% among films, against a bar of 3.5% and 19% for predicting no change", "least_change_taken_as_resolved": "7%"}, "dielectric constant κ": {"bar": "missed, with an error in a change of 37% (45% among films), against a bar of 15% and 90% for predicting no change", "least_change_taken_as_resolved": "57%"}, "mean bond length": {"bar": "missed, with an error in a change of 2.7% among films, against a bar of 2% and 22% for predicting no change", "least_change_taken_as_resolved": "4%"}, "mean coordination number": {"bar": "missed, with an error in a change of 13% (15% among films), against a bar of 10% and 69% for predicting no change", "least_change_taken_as_resolved": "17%"}}}, "atoms_in_the_cell": {"In": 6, "O": 58, "W": 7, "Zn": 28}, "density_g_per_cm3": 6.307, "youngs_modulus_gpa": 64.685, "mean_coordination": 4.659, "mean_bond_length_angstrom": 1.987, "formation_energy_ev_per_atom": -1.789, "static_dielectric_constant": 16.928, "refractive_index": 2.116, "bulk_modulus_gpa": 61.91, "shear_modulus_gpa": 24.393, "electronic_dielectric_constant": 4.251, "hse06_gap_between_levels_at_gamma_ev": 3.004, "failures": [], "structure_from_the_learned_potential": {"cubic_cell_side_angstrom": 10.836, "positions_angstrom": {"In": [[8.935, 1.42, 3.375], [8.086, 8.782, 5.079], [3.659, 6.713, 0.491], [0.158, 10.764, 0.695], [5.559, 6.294, 5.41], [4.997, 3.181, 5.802]], "O": [[1.488, 10.694, 2.402], [10.726, 4.388, 10.54], [5.383, 3.28, 1.449], [3.052, 8.957, 7.44], [1.958, 10.41, 10.308], [8.84, 4.145, 7.307], [7.352, 8.158, 3.219], [8.334, 5.045, 1.09], [1.934, 10.086, 4.986], [7.09, 5.666, 9.257], [1.27, 5.911, 7.861], [10.722, 0.773, 4.595], [5.194, 6.548, 7.456], [3.723, 8.43, 1.786], [9.776, 10.329, 2.493], [3.328, 2.387, 9.41], [1.646, 6.759, 0.176], [7.604, 6.94, 5.954], [1.178, 8.109, 3.277], [7.804, 5.458, 3.699], [2.132, 3.039, 1.148], [10.682, 1.405, 10.087], [8.016, 3.055, 9.993], [6.518, 9.73, 6.285], [10.155, 8.861, 4.852], [3.976, 0.866, 1.555], [6.241, 10.073, 1.579], [8.07, 7.782, 0.578], [6.071, 6.418, 1.728], [7.731, 1.688, 1.678], [6.702, 4.521, 5.835], [8.681, 10.276, 10.581], [4.409, 7.765, 4.525], [4.853, 1.049, 6.439], [4.977, 8.044, 10.125], [2.505, 2.5, 4.38], [9.728, 6.968, 2.546], [10.372, 2.272, 1.933], [5.66, 0.0, 9.114], [5.727, 3.13, 7.847], [9.988, 5.687, 5.406], [1.824, 5.761, 4.964], [7.689, 0.018, 4.419], [7.791, 8.598, 8.701], [5.986, 1.92, 4.237], [10.471, 9.374, 8.583], [3.276, 5.634, 2.337], [4.278, 5.1, 10.23], [10.59, 8.714, 0.352], [1.178, 0.767, 7.555], [3.329, 4.214, 6.853], [4.712, 10.267, 4.127], [0.681, 3.401, 6.453], [4.563, 4.668, 4.404], [8.897, 3.111, 4.693], [8.385, 1.002, 7.828], [9.705, 6.782, 9.472], [0.557, 4.823, 2.562]], "W": [[0.5, 10.001, 3.922], [9.361, 8.57, 9.78], [8.549, 4.599, 5.599], [1.705, 4.831, 6.532], [8.002, 6.458, 2.232], [0.465, 3.646, 1.269], [5.887, 0.293, 5.113]], "Zn": [[8.118, 9.576, 1.673], [0.691, 6.012, 9.634], [2.623, 4.354, 3.665], [7.611, 2.755, 8.104], [5.28, 4.869, 8.632], [8.646, 1.368, 10.566], [2.963, 7.305, 3.294], [4.343, 8.012, 8.342], [5.815, 1.24, 1.973], [3.105, 10.076, 1.013], [5.671, 9.831, 10.655], [7.183, 10.378, 8.084], [5.109, 4.846, 2.516], [3.486, 9.062, 5.619], [4.748, 1.531, 8.553], [8.785, 4.901, 9.856], [6.479, 6.876, 10.603], [7.215, 6.93, 7.826], [1.671, 9.803, 8.409], [5.436, 8.667, 2.745], [0.535, 7.401, 1.528], [1.735, 1.479, 9.447], [1.358, 1.626, 5.787], [7.189, 3.444, 0.877], [3.935, 3.303, 0.122], [10.193, 0.759, 8.091], [0.026, 6.854, 4.258], [2.861, 1.457, 2.885]]}}, "structure_relaxed_by_dft": {"cubic_cell_side_angstrom": 10.762, "positions_angstrom": {"In": [[8.874, 1.449, 3.429], [8.052, 8.683, 5.075], [3.64, 6.683, 0.464], [0.227, 10.706, 0.718], [5.54, 6.24, 5.382], [4.868, 3.143, 5.733]], "O": [[1.528, 10.688, 2.419], [10.693, 4.32, 10.386], [5.364, 3.249, 1.395], [3.009, 8.868, 7.396], [1.963, 10.348, 10.224], [8.772, 4.179, 7.375], [7.295, 8.059, 3.232], [8.391, 4.971, 1.084], [1.963, 10.074, 4.993], [7.01, 5.537, 9.21], [1.217, 6.015, 7.774], [10.66, 0.818, 4.588], [5.171, 6.55, 7.409], [3.703, 8.37, 1.775], [9.751, 10.253, 2.498], [3.257, 2.373, 9.302], [1.633, 6.771, 0.162], [7.633, 6.788, 5.919], [1.184, 8.123, 3.263], [7.851, 5.385, 3.715], [2.114, 3.013, 1.177], [10.539, 1.35, 10.01], [7.933, 2.952, 9.878], [6.387, 9.551, 6.177], [10.11, 8.83, 4.893], [3.977, 0.91, 1.478], [6.241, 10.019, 1.625], [8.031, 7.699, 0.597], [6.072, 6.31, 1.731], [7.712, 1.707, 1.702], [6.652, 4.444, 5.814], [8.453, 10.159, 10.485], [4.397, 7.706, 4.495], [4.779, 0.99, 6.386], [5.003, 7.989, 10.104], [2.623, 2.502, 4.416], [9.681, 6.975, 2.57], [10.289, 2.26, 1.922], [5.513, 10.627, 8.982], [5.611, 3.072, 7.763], [10.02, 5.654, 5.468], [1.837, 5.792, 4.862], [7.661, 0.002, 4.429], [7.692, 8.501, 8.601], [5.964, 1.896, 4.179], [10.343, 9.349, 8.522], [3.24, 5.594, 2.278], [4.173, 5.048, 10.138], [10.502, 8.696, 0.342], [1.117, 0.758, 7.5], [3.309, 4.352, 6.806], [4.653, 10.209, 4.042], [0.709, 3.418, 6.432], [4.547, 4.655, 4.345], [8.875, 3.113, 4.762], [8.247, 0.953, 7.575], [9.587, 6.725, 9.385], [0.535, 4.839, 2.525]], "W": [[0.529, 9.962, 3.928], [9.242, 8.517, 9.725], [8.503, 4.624, 5.635], [1.656, 4.909, 6.464], [7.982, 6.366, 2.22], [0.444, 3.639, 1.248], [5.835, 0.273, 5.064]], "Zn": [[8.097, 9.47, 1.748], [0.663, 6.019, 9.561], [2.597, 4.332, 3.612], [7.493, 2.683, 7.995], [5.168, 4.826, 8.538], [8.576, 1.326, 10.61], [2.938, 7.238, 3.291], [4.396, 8.072, 8.316], [5.8, 1.258, 1.968], [3.15, 10.019, 0.973], [5.769, 9.777, 10.606], [7.079, 10.263, 7.967], [5.059, 4.781, 2.475], [3.495, 9.006, 5.597], [4.654, 1.452, 8.474], [8.767, 4.763, 9.612], [6.46, 6.77, 10.533], [7.173, 6.811, 7.79], [1.626, 9.722, 8.342], [5.396, 8.608, 2.754], [0.532, 7.386, 1.527], [1.65, 1.498, 9.336], [1.366, 1.646, 5.777], [7.154, 3.456, 0.821], [3.886, 3.239, 0.108], [10.033, 0.691, 8.019], [0.014, 6.861, 4.267], [2.879, 1.45, 2.871]]}}, "run_times": ["r²SCAN response to a field in our DFT code, 4 runs (97 to 100 atoms): 28 to 38 s each on one H100."]}